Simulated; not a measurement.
{"formula": "La4PtIn12", "space_group": "Im-3m", "property": "orbital make-up of the electronic states", "method": {"name": "r²SCAN, with Löwdin's projections of the states", "program": "our DFT code", "known_error": "In our tests on 61 crystals, our DFT code and VASP agreed within 0.05 eV on a centre and 1 point on a share nine times in ten, but another choice of orbitals often changes a share by 10 to 60% of itself, and typically moves a centre by 0.1 eV, or by 0.3 for an early metal's d and 0.7 for a metal's p."}, "notes": ["Our DFT code projects the states on free atoms' orbitals, made orthogonal by Löwdin's method, and our own script averages over energy, so counts and shares are approximate.", "A shell's centre is the mean energy of the middle 80% of its filled states, over all its element's atoms, and its marks are the means around their 10% and 90% points. Its count includes its share of the bonds, so a formally empty shell has one too.", "Energies are from the Fermi level, and states are counted down to −12 eV, or −17 for La 5d, In 5s and In 5p. A shell may have gaps between its marks, so its centre is a mean and needn't be a level. Weight in a distant band can pull a mark far out, and the centre too.", "Densities of states are of both spins, and are converged to about 5%, except beside narrow peaks and in dips. Those at the Fermi level are averaged over about 0.1 eV, so beside a steep edge they take in its tail.", "The rest of the states lies in shells that aren't named, such as most elements' outer s, or in no orbital, as between the atoms. Most metals' empty p shells aren't projected on, so their neighbours' counts and shares take in part of that weight.", "The d shell of La is wide enough to take in part of the neighbours' states, so its weight in the filled states and at the Fermi level can be too high.", "The f shell of La is empty in the free atom, so its count is mixed in from other states, and its weight in the filled states and at the Fermi level depends much on the projection.", "These states are calculated without spin–orbit coupling, which would split In 5p and Pt 5d."], "values": {"filled_shells": {"La 5d": {"electrons_per_atom": 2.4, "centre_eV": -2.14, "lower_mark_eV": -5.9, "upper_mark_eV": -0.5}, "La 4f": {"electrons_per_atom": 0.1, "centre_eV": -1.21, "lower_mark_eV": -4.1, "upper_mark_eV": -0.2}, "Pt 5d": {"electrons_per_atom": 9.0, "centre_eV": -3.48, "lower_mark_eV": -4.8, "upper_mark_eV": -2.1}, "In 5s": {"electrons_per_atom": 1.1, "centre_eV": -5.42, "lower_mark_eV": -8.0, "upper_mark_eV": -2.1}, "In 5p": {"electrons_per_atom": 1.9, "centre_eV": -2.73, "lower_mark_eV": -6.8, "upper_mark_eV": -0.7}}, "states_at_the_fermi_level_per_eV_per_atom": 0.24, "mean_states_per_eV_per_atom_in_ranges_from_the_fermi_level": {"−1.5 to 0 eV": 0.55, "−0.3 to 0 eV": 0.31, "0 to 0.3 eV": 0.32, "0 to 1.5 eV": 0.56}, "shares_at_the_fermi_level_percent": {"In 5p": 42, "La 5d": 29, "In 5s": 15, "La 4f": 8, "Pt 5d": 2, "the rest": 4}, "states_at_the_fermi_level_per_eV_per_atom_of_its_element": {"La 5d": 0.3, "La 4f": 0.078, "Pt 5d": 0.1, "In 5s": 0.05, "In 5p": 0.14}}, "structure": {"cell": {"a": 9.592}, "sites": [["La", "8c", 0.25, 0.25, 0.25], ["Pt", "2a", 0, 0, 0], ["In", "12d", 0.25, 0, 0.5], ["In", "12e", 0.2852, 0, 0]], "relaxed_in": "r²SCAN", "starting_structure": "a calculated one from the Alexandria database"}, "ground_state": {"method": "r²SCAN", "program": "our DFT code", "energy_above_hull_meV_per_atom": 3, "magnetic_order": "none"}, "notes_on_the_results": {"notes": ["Within 1.5 eV of the Fermi level the density of states, per eV and atom and averaged over about 0.1 eV, is highest (1.11) at the upper end of that range. Within 1.5 eV of the Fermi level it is lowest (0.24) at the Fermi level."]}, "run_times": {"this_property": ["Our DFT code, r²SCAN single point with density of states (17 atoms, 6×6×6 k-mesh, 10×10×10 k-mesh for the density of states): 31 s on 16 vCPUs (AMD EPYC)."]}}